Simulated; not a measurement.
{"series": "A free film of polar orthorhombic (Pca2₁) Hf0.5Zr0.5O2 with (100) faces, 6 layers of cations thick, at its crystal's own lattice, with n × (O replaced by NH) on each face of the cell", "what_changes": "the number n", "about": "These values are gathered from the members' own records, and the series may have further members that aren't given here. A pair of members is compared in the methods that have both. The methods disagree on it if two put it in opposite orders, each by more than any stated margin, and it's otherwise too close to tell if one is within that margin. Signs are counted likewise. A percentage is null where the mean size is within the margin. Agreement between methods doesn't show that they're right.", "quantities": [{"quantity": "the mean surface energy of its two faces, against free NH3 and H2O at 0 K, in J/m²", "methods_and_checks": ["Single points, in VASP unless another code is named, on r²SCAN+rVV10 structures that the learned potential PET-MAD searched, at 0 K with static nuclei. One-shot HSE06 is HSE06's energy and levels on r²SCAN+rVV10's orbitals, without self-consistency. It hasn't been checked against measurements. A search with twice the effort, from another seed, found a lower form, by over 0.02 J/m², in 3 of 34 films with an ending or moved ions that keep their phase. The largest gain was 0.09 J/m², or 8% of their mean surface energy. The records give the forms so found, but a film with no such start may have missed as much."], "members": [{"member": "n = 1", "note": "The bare film that its change counts from is only metastable, 0.04 J/m² over one that has left the phase, in r²SCAN+rVV10.", "r²SCAN+rVV10": 2.535, "r²SCAN": 2.288, "PBEsol": 2.174, "LDA": 2.432, "one-shot HSE06": 2.094, "HSE06": 2.091}, {"member": "n = 2", "note": "The bare film that its change counts from is only metastable, 0.04 J/m² over one that has left the phase, in r²SCAN+rVV10.", "r²SCAN+rVV10": 3.236, "r²SCAN": 3.017, "PBEsol": 2.762, "LDA": 3.01, "one-shot HSE06": 2.735, "HSE06": 2.731}], "agreement": {"margin": 0.02, "all methods": {"on_each_member's_sign": {"agree": 2, "disagree": 0}, "on_each_pair's_order": {"agree": 1, "disagree": 0}}, "r²SCAN against r²SCAN+rVV10": {"on_each_member's_sign": {"agree": 2, "disagree": 0}, "on_each_pair's_order": {"agree": 1, "disagree": 0}, "mean_difference": -0.233, "mean_absolute_difference_as_percent_of_the_mean_size": 8.1, "mean_absolute_difference_in_changes_between_members_as_percent_of_their_mean_size": 4.0}, "PBEsol against r²SCAN+rVV10": {"on_each_member's_sign": {"agree": 2, "disagree": 0}, "on_each_pair's_order": {"agree": 1, "disagree": 0}, "mean_difference": -0.418, "mean_absolute_difference_as_percent_of_the_mean_size": 14.5, "mean_absolute_difference_in_changes_between_members_as_percent_of_their_mean_size": 16.1}, "LDA against r²SCAN+rVV10": {"on_each_member's_sign": {"agree": 2, "disagree": 0}, "on_each_pair's_order": {"agree": 1, "disagree": 0}, "mean_difference": -0.165, "mean_absolute_difference_as_percent_of_the_mean_size": 5.7, "mean_absolute_difference_in_changes_between_members_as_percent_of_their_mean_size": 17.5}, "one-shot HSE06 against r²SCAN+rVV10": {"on_each_member's_sign": {"agree": 2, "disagree": 0}, "on_each_pair's_order": {"agree": 1, "disagree": 0}, "mean_difference": -0.471, "mean_absolute_difference_as_percent_of_the_mean_size": 16.3, "mean_absolute_difference_in_changes_between_members_as_percent_of_their_mean_size": 8.6}, "HSE06 against r²SCAN+rVV10": {"on_each_member's_sign": {"agree": 2, "disagree": 0}, "on_each_pair's_order": {"agree": 1, "disagree": 0}, "mean_difference": -0.475, "mean_absolute_difference_as_percent_of_the_mean_size": 16.4, "mean_absolute_difference_in_changes_between_members_as_percent_of_their_mean_size": 8.7}}}, {"quantity": "the film's energy over the compound's usual crystal, against free NH3 and H2O at 0 K, in meV per cation", "methods_and_checks": ["Single points, in VASP unless another code is named, on r²SCAN+rVV10 structures that the learned potential PET-MAD searched, at 0 K with static nuclei. One-shot HSE06 is HSE06's energy and levels on r²SCAN+rVV10's orbitals, without self-consistency. It hasn't been checked against measurements. A search with twice the effort, from another seed, found a lower form, by over 0.02 J/m², in 3 of 34 films with an ending or moved ions that keep their phase. The largest gain was 0.09 J/m², or 8% of their mean surface energy. The records give the forms so found, but a film with no such start may have missed as much."], "members": [{"member": "n = 1", "note": "The bare film that its change counts from is only metastable, 0.04 J/m² over one that has left the phase, in r²SCAN+rVV10.", "r²SCAN+rVV10": 711.2, "r²SCAN": 661.6, "PBEsol": 632.0, "LDA": 688.5, "one-shot HSE06": 621.5, "HSE06": 621.3}, {"member": "n = 2", "note": "The bare film that its change counts from is only metastable, 0.04 J/m² over one that has left the phase, in r²SCAN+rVV10.", "r²SCAN+rVV10": 897.2, "r²SCAN": 854.9, "PBEsol": 787.8, "LDA": 841.9, "one-shot HSE06": 791.6, "HSE06": 791.1}], "agreement": {"margin": 3.0, "all methods": {"on_each_member's_sign": {"agree": 2, "disagree": 0}, "on_each_pair's_order": {"agree": 1, "disagree": 0}}, "r²SCAN against r²SCAN+rVV10": {"on_each_member's_sign": {"agree": 2, "disagree": 0}, "on_each_pair's_order": {"agree": 1, "disagree": 0}, "mean_difference": -46.0, "mean_absolute_difference_as_percent_of_the_mean_size": 5.7, "mean_absolute_difference_in_changes_between_members_as_percent_of_their_mean_size": 3.9}, "PBEsol against r²SCAN+rVV10": {"on_each_member's_sign": {"agree": 2, "disagree": 0}, "on_each_pair's_order": {"agree": 1, "disagree": 0}, "mean_difference": -94.3, "mean_absolute_difference_as_percent_of_the_mean_size": 11.7, "mean_absolute_difference_in_changes_between_members_as_percent_of_their_mean_size": 16.2}, "LDA against r²SCAN+rVV10": {"on_each_member's_sign": {"agree": 2, "disagree": 0}, "on_each_pair's_order": {"agree": 1, "disagree": 0}, "mean_difference": -39.0, "mean_absolute_difference_as_percent_of_the_mean_size": 4.8, "mean_absolute_difference_in_changes_between_members_as_percent_of_their_mean_size": 17.5}, "one-shot HSE06 against r²SCAN+rVV10": {"on_each_member's_sign": {"agree": 2, "disagree": 0}, "on_each_pair's_order": {"agree": 1, "disagree": 0}, "mean_difference": -97.7, "mean_absolute_difference_as_percent_of_the_mean_size": 12.1, "mean_absolute_difference_in_changes_between_members_as_percent_of_their_mean_size": 8.5}, "HSE06 against r²SCAN+rVV10": {"on_each_member's_sign": {"agree": 2, "disagree": 0}, "on_each_pair's_order": {"agree": 1, "disagree": 0}, "mean_difference": -98.0, "mean_absolute_difference_as_percent_of_the_mean_size": 12.2, "mean_absolute_difference_in_changes_between_members_as_percent_of_their_mean_size": 8.7}}}, {"quantity": "the film's gap, in eV", "methods_and_checks": ["Single points, in VASP unless another code is named, on r²SCAN+rVV10 structures that the learned potential PET-MAD searched, at 0 K with static nuclei. One-shot HSE06 is HSE06's energy and levels on r²SCAN+rVV10's orbitals, without self-consistency. The crystals' ionisation energies in HSE06, one-shot or self-consistent, against 9 from photoemission on oxides and GaN: 7% off on average (our mark is 10%), and 3 are too large in size; the changes between them are 71% off (mark 50%), and 24 of 27 go the right way. This missed our marks. A search with twice the effort, from another seed, found a lower form, by over 0.02 J/m², in 3 of 34 films with an ending or moved ions that keep their phase. The largest gain was 0.09 J/m², or 8% of their mean surface energy. The records give the forms so found, but a film with no such start may have missed as much. With hydrogen on the faces, the levels depend on which of several nearly tied arrangements is lowest. In 33 of our first 94 watered films with several forms, those within 0.1 eV of each other differed by over 0.5 eV in the vacuum's step, and by up to 1.9 eV, or 30% of an ionisation energy. One-shot gaps are wider than self-consistent ones by 10% in TiO2, 32% in CeO2, and within 5% of them in our other compounds that had both."], "members": [{"member": "n = 1", "note": "The bare film that its change counts from is only metastable, 0.04 J/m² over one that has left the phase, in r²SCAN+rVV10.", "r²SCAN+rVV10": 3.02, "one-shot HSE06": 4.02, "HSE06": 3.94}, {"member": "n = 2", "note": "The bare film that its change counts from is only metastable, 0.04 J/m² over one that has left the phase, in r²SCAN+rVV10.", "r²SCAN+rVV10": 3.18, "one-shot HSE06": 4.17, "HSE06": 4.08}], "agreement": {"margin": 0.05, "all methods": {"on_each_member's_sign": {"agree": 2, "disagree": 0}, "on_each_pair's_order": {"agree": 1, "disagree": 0}}, "one-shot HSE06 against r²SCAN+rVV10": {"on_each_member's_sign": {"agree": 2, "disagree": 0}, "on_each_pair's_order": {"agree": 1, "disagree": 0}, "mean_difference": 0.995, "mean_absolute_difference_as_percent_of_the_mean_size": 32.1, "mean_absolute_difference_in_changes_between_members_as_percent_of_their_mean_size": 6.2}, "HSE06 against r²SCAN+rVV10": {"on_each_member's_sign": {"agree": 2, "disagree": 0}, "on_each_pair's_order": {"agree": 1, "disagree": 0}, "mean_difference": 0.91, "mean_absolute_difference_as_percent_of_the_mean_size": 29.4, "mean_absolute_difference_in_changes_between_members_as_percent_of_their_mean_size": 12.5}}}, {"quantity": "the crystal's ionisation energy through the film's faces, as their mean, in eV", "methods_and_checks": ["Single points, in VASP unless another code is named, on r²SCAN+rVV10 structures that the learned potential PET-MAD searched, at 0 K with static nuclei. One-shot HSE06 is HSE06's energy and levels on r²SCAN+rVV10's orbitals, without self-consistency. The crystals' ionisation energies in HSE06, one-shot or self-consistent, against 9 from photoemission on oxides and GaN: 7% off on average (our mark is 10%), and 3 are too large in size; the changes between them are 71% off (mark 50%), and 24 of 27 go the right way. This missed our marks. A search with twice the effort, from another seed, found a lower form, by over 0.02 J/m², in 3 of 34 films with an ending or moved ions that keep their phase. The largest gain was 0.09 J/m², or 8% of their mean surface energy. The records give the forms so found, but a film with no such start may have missed as much. With hydrogen on the faces, the levels depend on which of several nearly tied arrangements is lowest. In 33 of our first 94 watered films with several forms, those within 0.1 eV of each other differed by over 0.5 eV in the vacuum's step, and by up to 1.9 eV, or 30% of an ionisation energy. One-shot gaps are wider than self-consistent ones by 10% in TiO2, 32% in CeO2, and within 5% of them in our other compounds that had both."], "members": [{"member": "n = 1", "note": "The bare film that its change counts from is only metastable, 0.04 J/m² over one that has left the phase, in r²SCAN+rVV10.", "r²SCAN+rVV10": 6.83, "one-shot HSE06": 7.58, "HSE06": 7.57}, {"member": "n = 2", "note": "The bare film that its change counts from is only metastable, 0.04 J/m² over one that has left the phase, in r²SCAN+rVV10.", "r²SCAN+rVV10": 5.9, "one-shot HSE06": 6.65, "HSE06": 6.55}], "agreement": {"margin": 0.05, "all methods": {"on_each_member's_sign": {"agree": 2, "disagree": 0}, "on_each_pair's_order": {"agree": 1, "disagree": 0}}, "one-shot HSE06 against r²SCAN+rVV10": {"on_each_member's_sign": {"agree": 2, "disagree": 0}, "on_each_pair's_order": {"agree": 1, "disagree": 0}, "mean_difference": 0.75, "mean_absolute_difference_as_percent_of_the_mean_size": 11.8, "mean_absolute_difference_in_changes_between_members_as_percent_of_their_mean_size": 0.0}, "HSE06 against r²SCAN+rVV10": {"on_each_member's_sign": {"agree": 2, "disagree": 0}, "on_each_pair's_order": {"agree": 1, "disagree": 0}, "mean_difference": 0.695, "mean_absolute_difference_as_percent_of_the_mean_size": 10.9, "mean_absolute_difference_in_changes_between_members_as_percent_of_their_mean_size": 9.7}}}, {"quantity": "the energy of the change from the bare film, against free NH3 and H2O at 0 K, in eV for each (O replaced by NH)", "methods_and_checks": ["Single points, in VASP unless another code is named, on r²SCAN+rVV10 structures that the learned potential PET-MAD searched, at 0 K with static nuclei. One-shot HSE06 is HSE06's energy and levels on r²SCAN+rVV10's orbitals, without self-consistency. It hasn't been checked against measurements. A search with twice the effort, from another seed, found a lower form, by over 0.02 J/m², in 3 of 34 films with an ending or moved ions that keep their phase. The largest gain was 0.09 J/m², or 8% of their mean surface energy. The records give the forms so found, but a film with no such start may have missed as much."], "members": [{"member": "n = 1", "note": "The bare film that its change counts from is only metastable, 0.04 J/m² over one that has left the phase, in r²SCAN+rVV10.", "r²SCAN+rVV10": 1.053, "r²SCAN": 1.092, "PBEsol": 1.004, "LDA": 0.971, "one-shot HSE06": 1.022, "HSE06": 1.023}, {"member": "n = 2", "note": "The bare film that its change counts from is only metastable, 0.04 J/m² over one that has left the phase, in r²SCAN+rVV10.", "r²SCAN+rVV10": 1.084, "r²SCAN": 1.126, "PBEsol": 0.969, "LDA": 0.946, "one-shot HSE06": 1.021, "HSE06": 1.021}], "agreement": {"margin": 0.03, "all methods": {"on_each_member's_sign": {"agree": 2, "disagree": 0}, "on_each_pair's_order": {"agree": 0, "disagree": 1}}, "r²SCAN against r²SCAN+rVV10": {"on_each_member's_sign": {"agree": 2, "disagree": 0}, "on_each_pair's_order": {"agree": 1, "disagree": 0}, "mean_difference": 0.0405, "mean_absolute_difference_as_percent_of_the_mean_size": 3.8, "mean_absolute_difference_in_changes_between_members_as_percent_of_their_mean_size": 9.7}, "PBEsol against r²SCAN+rVV10": {"on_each_member's_sign": {"agree": 2, "disagree": 0}, "on_each_pair's_order": {"agree": 0, "disagree": 1}, "mean_difference": -0.082, "mean_absolute_difference_as_percent_of_the_mean_size": 7.7, "mean_absolute_difference_in_changes_between_members_as_percent_of_their_mean_size": 212.9}, "LDA against r²SCAN+rVV10": {"on_each_member's_sign": {"agree": 2, "disagree": 0}, "on_each_pair's_order": {"agree": 0, "disagree": 0, "too_close_to_tell": 1}, "mean_difference": -0.11, "mean_absolute_difference_as_percent_of_the_mean_size": 10.3, "mean_absolute_difference_in_changes_between_members_as_percent_of_their_mean_size": 180.6}, "one-shot HSE06 against r²SCAN+rVV10": {"on_each_member's_sign": {"agree": 2, "disagree": 0}, "on_each_pair's_order": {"agree": 0, "disagree": 0, "too_close_to_tell": 1}, "mean_difference": -0.047, "mean_absolute_difference_as_percent_of_the_mean_size": 4.4, "mean_absolute_difference_in_changes_between_members_as_percent_of_their_mean_size": 103.2}, "HSE06 against r²SCAN+rVV10": {"on_each_member's_sign": {"agree": 2, "disagree": 0}, "on_each_pair's_order": {"agree": 0, "disagree": 0, "too_close_to_tell": 1}, "mean_difference": -0.0465, "mean_absolute_difference_as_percent_of_the_mean_size": 4.4, "mean_absolute_difference_in_changes_between_members_as_percent_of_their_mean_size": 106.5}}}, {"quantity": "the mean surface stress, in N/m", "methods_and_checks": ["Single points, in VASP unless another code is named, on r²SCAN+rVV10 structures that the learned potential PET-MAD searched, at 0 K with static nuclei. One-shot HSE06 is HSE06's energy and levels on r²SCAN+rVV10's orbitals, without self-consistency. It hasn't been checked against measurements. A search with twice the effort, from another seed, found a lower form, by over 0.02 J/m², in 3 of 34 films with an ending or moved ions that keep their phase. The largest gain was 0.09 J/m², or 8% of their mean surface energy. The records give the forms so found, but a film with no such start may have missed as much."], "members": [{"member": "n = 1", "note": "The bare film that its change counts from is only metastable, 0.04 J/m² over one that has left the phase, in r²SCAN+rVV10.", "r²SCAN+rVV10": 0.13}, {"member": "n = 2", "note": "The bare film that its change counts from is only metastable, 0.04 J/m² over one that has left the phase, in r²SCAN+rVV10.", "r²SCAN+rVV10": -2.27}]}, {"quantity": "the vacuum's level beside the polarisation's negative face, over that beside its positive one, in eV", "methods_and_checks": ["Single points, in VASP unless another code is named, on r²SCAN+rVV10 structures that the learned potential PET-MAD searched, at 0 K with static nuclei. One-shot HSE06 is HSE06's energy and levels on r²SCAN+rVV10's orbitals, without self-consistency. It hasn't been checked against measurements. A search with twice the effort, from another seed, found a lower form, by over 0.02 J/m², in 3 of 34 films with an ending or moved ions that keep their phase. The largest gain was 0.09 J/m², or 8% of their mean surface energy. The records give the forms so found, but a film with no such start may have missed as much. With hydrogen on the faces, the levels depend on which of several nearly tied arrangements is lowest. In 33 of our first 94 watered films with several forms, those within 0.1 eV of each other differed by over 0.5 eV in the vacuum's step, and by up to 1.9 eV, or 30% of an ionisation energy."], "members": [{"member": "n = 1", "note": "The bare film that its change counts from is only metastable, 0.04 J/m² over one that has left the phase, in r²SCAN+rVV10.", "r²SCAN+rVV10": 0.21, "r²SCAN": 0.21, "PBEsol": 0.2, "LDA": 0.2}, {"member": "n = 2", "note": "The bare film that its change counts from is only metastable, 0.04 J/m² over one that has left the phase, in r²SCAN+rVV10.", "r²SCAN+rVV10": 0.17, "r²SCAN": 0.17, "PBEsol": 0.15, "LDA": 0.15}], "agreement": {"margin": 0.05, "all methods": {"on_each_member's_sign": {"agree": 2, "disagree": 0}, "on_each_pair's_order": {"agree": 0, "disagree": 0, "too_close_to_tell": 1}}, "r²SCAN against r²SCAN+rVV10": {"on_each_member's_sign": {"agree": 2, "disagree": 0}, "on_each_pair's_order": {"agree": 0, "disagree": 0, "too_close_to_tell": 1}, "mean_difference": 0.0, "mean_absolute_difference_as_percent_of_the_mean_size": 0.0, "mean_absolute_difference_in_changes_between_members_as_percent_of_their_mean_size": null}, "PBEsol against r²SCAN+rVV10": {"on_each_member's_sign": {"agree": 2, "disagree": 0}, "on_each_pair's_order": {"agree": 0, "disagree": 0, "too_close_to_tell": 1}, "mean_difference": -0.015, "mean_absolute_difference_as_percent_of_the_mean_size": 7.9, "mean_absolute_difference_in_changes_between_members_as_percent_of_their_mean_size": null}, "LDA against r²SCAN+rVV10": {"on_each_member's_sign": {"agree": 2, "disagree": 0}, "on_each_pair's_order": {"agree": 0, "disagree": 0, "too_close_to_tell": 1}, "mean_difference": -0.015, "mean_absolute_difference_as_percent_of_the_mean_size": 7.9, "mean_absolute_difference_in_changes_between_members_as_percent_of_their_mean_size": null}}}, {"quantity": "the polar shift in the film's middle, as a percentage of the crystal's", "methods_and_checks": ["Single points, in VASP unless another code is named, on r²SCAN+rVV10 structures that the learned potential PET-MAD searched, at 0 K with static nuclei. One-shot HSE06 is HSE06's energy and levels on r²SCAN+rVV10's orbitals, without self-consistency. It hasn't been checked against measurements. A search with twice the effort, from another seed, found a lower form, by over 0.02 J/m², in 3 of 34 films with an ending or moved ions that keep their phase. The largest gain was 0.09 J/m², or 8% of their mean surface energy. The records give the forms so found, but a film with no such start may have missed as much. With hydrogen on the faces, the levels depend on which of several nearly tied arrangements is lowest. In 33 of our first 94 watered films with several forms, those within 0.1 eV of each other differed by over 0.5 eV in the vacuum's step, and by up to 1.9 eV, or 30% of an ionisation energy."], "members": [{"member": "n = 1", "note": "The bare film that its change counts from is only metastable, 0.04 J/m² over one that has left the phase, in r²SCAN+rVV10.", "r²SCAN+rVV10": 83.0}, {"member": "n = 2", "note": "The bare film that its change counts from is only metastable, 0.04 J/m² over one that has left the phase, in r²SCAN+rVV10.", "r²SCAN+rVV10": 95.0}]}]}